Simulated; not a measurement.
{"reaction": "GaMe2(OMe) → GaHMe2 + HCHO", "what": "β-Hydride elimination from OMe in methoxodimethylgallium, in the gas", "ligands": {"Me": "methyl", "OMe": "methoxo"}, "about": "Each species is calculated as one uncharged molecule in vacuum, in its lowest form found, whatever its form in a real solid, liquid or vapour. Molecules are chosen to fill series, and some have never been made.", "series": ["β-Hydride elimination from OMe in MMe2(OMe), in the gas", "β-Hydride elimination from X in GaMe2X, in the gas", "β-Hydride elimination from OMe in Ga(OMe)Z2, in the gas"], "method": {"program": "The DFT code, in Gaussian basis sets, with all electrons and scalar relativity (X2C).", "structures": "Shapes, conformers and spins were searched with the learned potential OrbMol-v2. The lowest few of each spin were then relaxed in PBE0-D3(BJ), which also gave the harmonic vibrations. That used x2c-TZVPPall on C and H, and the energies' basis on other atoms.", "energies": "Single points on those structures, each with a search for lower electronic states, in x2c-TZVPPall (quadruple zeta from K on) with added diffuse functions, and with no counterpoise correction. Open shells are unrestricted, and so is a singlet where that lowers it. Each species has the spin that is lowest in ωB97M-V, which is the main method. ωB97M(2) is a double hybrid.", "CCSD(T)": "On restricted Hartree–Fock orbitals, in x2c-TZVPPall, plus MP2's change on going to x2c-QZVPPall with added diffuse functions. Hf to Hg instead have cc-pwCVTZ-PP and cc-pwCVQZ-PP, with core potentials. The valence is correlated, with any shells just under it, and the rest is frozen. It isn't extrapolated to a complete basis.", "thermal_terms": "An ideal gas at 1 bar, of rigid rotors with PBE0-D3(BJ)'s unscaled harmonic vibrations. The entropy of modes under about 100 cm⁻¹ is damped by Grimme's formula. Only one conformer counts, so entropies and free energies of floppy molecules are rough. All the methods share these terms, and the spin–orbit shift.", "charges_and_bond_orders": "Intrinsic charges and spin populations come from the DFT code's own form of intrinsic atomic orbitals, and bond orders are Wiberg–Mayer indices in similar orbitals.", "spin_orbit_coupling": "Only degenerate radicals' first-order lowering is counted, from their PBE0 orbitals, or for a free atom from the DFT code's built-in PBE atom."}, "check_against_measurements": "This kind of step is unchecked, as the check had no such case. On 16 measured enthalpies of reductive elimination (of H2, CH4, SiH4 or a halogen, mostly from groups 13 and 14), ωB97M-V is off by a mean of 11 kJ/mol (3.7%), and passes the marks that were set beforehand.", "check_of_the_search": "Of 139 random reactions that were searched again, with 2.5 times the effort and other random starts, 0 of 263 species and 2 of 32 saddles came out over 4 kJ/mol lower. The largest fall in a barrier was 41 kJ/mol (13%). The reaction enthalpies moved by a mean of 0.1 kJ/mol (0.04%). That leaves out 1 whose repeat hadn't ended.", "products_less_reactants": {"enthalpy_at_298_K_kJ_per_mol": {"ωB97M-V": 153.4, "PBE0-D3(BJ)": 162.6, "r²SCAN-D4": 163.7, "ωB97M(2)": 156.1, "CCSD(T)": 156.1}, "agreement": "The 5 values agree on its sign. They span 10 kJ/mol, or 7% of ωB97M-V's.", "its_parts_kJ_per_mol": {"ωB97M-V electronic energy": 174.5, "spin–orbit shift": 0.0, "PBE0-D3(BJ) zero-point energy": -23.5, "heating to 298 K": 2.4}, "PBE0-D3(BJ)_entropy_at_298_K_J_per_mol_K": 149, "ωB97M-V_Gibbs_energy_at_1_bar_kJ_per_mol": {"298 K": 109, "500 K": 78, "700 K": 47}, "D3(BJ)_dispersion's_part_of_PBE0's_value_kJ_per_mol": 5.9}, "barrier": {"path": "One step, in the reactant's spin, in which a hydrogen moves from the ligand's β carbon to the centre, through a four-membered ring. No other mechanism was searched, and one may be faster.", "search": "It's the lowest found in 16 tries with the learned potential OrbMol-v2, refined in PBE0-D3(BJ). Only the potential's own saddle, which lies close by, was followed downhill to both sides.", "check_against_measurements": "This reaction counts as unchecked, as the check had too few cases like it. A check on 9 measured activation energies (of β-hydride elimination from alkyls of B, Al and Ga, and of the decay of SiH4, Si2H6 and GeH4) missed its marks, as only 5 gave a saddle in PBE0. With ωB97M-V added for such saddles, 9 of the same cases give one, and ωB97M-V is off by a mean of 10 kJ/mol (6.3%), and most on Si2H6, whose saddle lies under its products. Its changes between like molecules are 83% off, and too few are clear for a verdict.", "notes": ["In enthalpy the saddle lies below the separate products, so parting those takes more than this barrier."], "from_the_separate_reactants_to_the_saddle_without_tunnelling": {"enthalpy_at_298_K_kJ_per_mol": {"ωB97M-V": 147.2, "PBE0-D3(BJ)": 147.5, "r²SCAN-D4": 138.6, "ωB97M(2)": 150.5, "CCSD(T)": 151.5}, "agreement": "The 5 values agree on its sign. They span 13 kJ/mol, or 9% of ωB97M-V's.", "its_parts_kJ_per_mol": {"ωB97M-V electronic energy": 164.0, "spin–orbit shift": 0.0, "PBE0-D3(BJ) zero-point energy": -15.5, "heating to 298 K": -1.3}, "PBE0-D3(BJ)_entropy_at_298_K_J_per_mol_K": -11, "ωB97M-V_Gibbs_energy_at_1_bar_kJ_per_mol": {"298 K": 150, "500 K": 152, "700 K": 153}, "D3(BJ)_dispersion's_part_of_PBE0's_value_kJ_per_mol": -1.7}, "saddle_in_PBE0-D3(BJ)": {"imaginary_wavenumber_cm⁻¹": 174, "breaking": [{"bond": "C–H", "length_Å": 1.995, "order": 0.15}, {"bond": "Ga–O", "length_Å": 2.237, "order": 0.26}], "forming": [{"bond": "Ga–H", "length_Å": 1.632, "order": 0.7}], "moving_hydrogen's_intrinsic_charge_e": -0.18, "centre's_intrinsic_charge_e": 0.8, "atoms_Å": "Ga 0.000 0.000 0.000; C 1.276 -1.199 0.863; H 2.258 -0.726 0.920; H 0.951 -1.441 1.876; H 1.374 -2.125 0.297; C -1.034 1.492 0.718; H -0.422 2.396 0.744; H -1.369 1.274 1.733; H -1.907 1.688 0.096; C -1.391 -1.282 -1.606; O -1.657 -1.445 -0.412; H -0.728 -1.974 -2.147; H -1.944 -0.560 -2.225; H 0.122 0.018 -1.627"}}, "rates": {"method": "Transition-state theory for this one path, with no tunnelling or recrossing. It's capped where the step or its reverse would outrun the collisions of hard spheres 5 Å across. It's the forward rate alone, in the high-pressure limit, so a small molecule at a reactor's pressure can be far slower, and a surface far faster. The rates aren't checked against measurements, and an error of 10 kJ/mol changes one 8-fold at 300 °C. The methods share their entropies, whose error can be tenfold too, and isn't in the spread.", "200 °C": {"log10_of_the_rate_per_s": {"ωB97M-V": -3.8, "PBE0-D3(BJ)": -3.8, "r²SCAN-D4": -2.8, "ωB97M(2)": -4.1, "CCSD(T)": -4.2}, "spread_across_methods_in_powers_of_ten": 1.4, "in_ωB97M-V": {"set_by": "the saddle", "ΔH_kJ_per_mol": 147, "log10_of_the_prefactor_of_exp(−ΔH/RT)_per_s": 12.5}}, "300 °C": {"log10_of_the_rate_per_s": {"ωB97M-V": -0.8, "PBE0-D3(BJ)": -0.9, "r²SCAN-D4": 0.0, "ωB97M(2)": -1.1, "CCSD(T)": -1.2}, "spread_across_methods_in_powers_of_ten": 1.2, "in_ωB97M-V": {"set_by": "the saddle", "ΔH_kJ_per_mol": 147, "log10_of_the_prefactor_of_exp(−ΔH/RT)_per_s": 12.6}}, "400 °C": {"log10_of_the_rate_per_s": {"ωB97M-V": 1.3, "PBE0-D3(BJ)": 1.2, "r²SCAN-D4": 1.9, "ωB97M(2)": 1.0, "CCSD(T)": 0.9}, "spread_across_methods_in_powers_of_ten": 1.0, "in_ωB97M-V": {"set_by": "the saddle", "ΔH_kJ_per_mol": 147, "log10_of_the_prefactor_of_exp(−ΔH/RT)_per_s": 12.7}}}, "species": [{"species": "GaMe2(OMe)", "name": "methoxodimethylgallium", "formula": "C3H9GaO", "spin": "singlet", "starts_relaxed": {"by the learned potential": 24, "by DFT, until clearly higher": 1}, "in_PBE0-D3(BJ)": {"bonds_to_the_centre": [{"ligand": "Me", "count": 1, "distances_Å": {"Ga–C": 1.943}, "bond_order": 0.89, "relaxed_force_constant_N_per_m": 245, "ligand's_intrinsic_charge_e": -0.29}, {"ligand": "Me", "count": 1, "distances_Å": {"Ga–C": 1.953}, "bond_order": 0.87, "relaxed_force_constant_N_per_m": 234, "ligand's_intrinsic_charge_e": -0.3}, {"ligand": "OMe", "count": 1, "distances_Å": {"Ga–O": 1.79}, "bond_order": 0.85, "relaxed_force_constant_N_per_m": 345, "ligand's_intrinsic_charge_e": -0.45}], "angles_degrees": {"C–Ga–C": [131], "C–Ga–O": [112, 116]}, "centre's_charge_e": {"intrinsic": 1.04, "Bader": 1.47}, "dipole_moment_D": 1.65, "highest_filled_level_eV": -7.46, "orbital_gap_eV": 7.05, "zero_point_energy_kJ_per_mol": 297.1, "entropy_at_298_K_J_per_mol_K": 392, "strongest_harmonic_infrared_bands_[cm⁻¹,km/mol]": [[603, 79], [775, 69], [1135, 185], [2985, 95], [3043, 60]], "atoms_Å": "Ga 0.000 0.000 0.000; C 1.284 -0.989 1.072; H 2.225 -0.441 1.146; H 0.910 -1.134 2.087; H 1.477 -1.963 0.623; C -0.790 1.771 0.236; H -0.553 2.410 -0.617; H -0.421 2.252 1.142; H -1.878 1.699 0.300; C -1.435 -0.432 -2.390; O -0.518 -0.913 -1.450; H -0.976 -0.396 -3.385; H -2.304 -1.098 -2.450; H -1.806 0.576 -2.160"}}, {"species": "GaHMe2", "name": "hydridodimethylgallium", "formula": "C2H7Ga", "spin": "singlet", "starts_relaxed": {"by the learned potential": 16, "by DFT, until clearly higher": 1}, "in_PBE0-D3(BJ)": {"bonds_to_the_centre": [{"ligand": "H", "count": 1, "distances_Å": {"Ga–H": 1.565}, "bond_order": 0.92, "relaxed_force_constant_N_per_m": 216, "ligand's_intrinsic_charge_e": -0.18}, {"ligand": "Me", "count": 2, "distances_Å": {"Ga–C": 1.959}, "bond_order": 0.9, "relaxed_force_constant_N_per_m": 232, "ligand's_intrinsic_charge_e": -0.31}], "angles_degrees": {"C–Ga–C": [121], "C–Ga–H": [119, 121]}, "centre's_charge_e": {"intrinsic": 0.8, "Bader": 1.27}, "dipole_moment_D": 0.6, "highest_filled_level_eV": -7.66, "orbital_gap_eV": 6.71, "zero_point_energy_kJ_per_mol": 203.4, "entropy_at_298_K_J_per_mol_K": 322, "strongest_harmonic_infrared_bands_[cm⁻¹,km/mol]": [[562, 59], [742, 66], [774, 87], [785, 68], [1936, 252]], "atoms_Å": "Ga 0.000 0.000 0.000; H -0.728 -0.701 -1.194; C -0.980 1.199 1.199; H -0.917 0.829 2.226; H -0.518 2.190 1.194; H -2.031 1.305 0.932; C 1.911 -0.339 0.271; H 2.302 0.150 1.163; H 2.475 0.019 -0.595; H 2.100 -1.412 0.346"}}, {"species": "HCHO", "name": "formaldehyde", "formula": "CH2O", "smiles": "C=O", "spin": "singlet"}], "run_times": ["search over shapes, conformers and spins, with the learned potential OrbMol-v2, 3 runs (4 to 14 atoms): 12 to 46 s each on 4 vCPUs (AMD EPYC, Intel Xeon).", "PBE0-D3(BJ) relaxations and vibrations, in the DFT code, 3 runs (4 to 14 atoms): 8 to 120 s each on 4 vCPUs (AMD EPYC).", "single points in four functionals, with PBE0's charges and bond orders, in the DFT code, 4 runs (4 to 14 atoms): 11 to 88 s each on 4 vCPUs (AMD EPYC).", "CCSD(T) in a triple-zeta basis, and MP2 in a quadruple-zeta one, in the DFT code, 2 runs (14 atoms): 44 to 48 s each on 16 vCPUs (AMD EPYC).", "CCSD(T) in a triple-zeta basis, and MP2 in a quadruple-zeta one, in the DFT code (10 atoms): 27 s on 8 vCPUs (AMD EPYC).", "CCSD(T) in a triple-zeta basis, and MP2 in a quadruple-zeta one, in the DFT code (4 atoms): 4 s on 4 vCPUs (AMD EPYC).", "search for the saddle point, with the learned potential OrbMol-v2 (14 atoms): 114 s on 4 vCPUs (AMD EPYC).", "PBE0-D3(BJ) saddle search and vibrations, in the DFT code (14 atoms): 88 s on 4 vCPUs (AMD EPYC)."]}